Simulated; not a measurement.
{"conductor": "CoSi2 (fluorite)", "space_group": "Fm-3m (225)", "shape": "a free-standing (110) film", "atoms_in_the_bare_cut's_repeat": "Co6Si12", "cover_on_the_upper_face": "H", "nominal_thickness_nm_at_r²SCAN's_lattice": 1.13, "series": ["The (110) films of CoSi2 (fluorite), with H on the upper face", "Covers on the 1.13 nm (110) film of CoSi2 (fluorite)"], "about": "The ballistic conductance counts the channels that are open along the current, with the atoms at rest. It's the most that this perfect periodic structure could pass, with ideal contacts, and isn't a resistivity: a real line conducts far less once it's longer than a mean free path, and roughness can scatter its surface's states most.", "method": "Plane-wave PAW DFT in VASP, in r²SCAN, PBEsol and RPBE, at 450 eV, with the datasets H, Si and Co, about 13 Å of vacuum and no dipole correction. The structure is r²SCAN's, and in PBEsol and RPBE it's scaled evenly to that method's own bulk volume, without being relaxed again. The self-consistent run, which gives the work function, has a Gaussian smearing of 0.06 eV, and k-points that span 60 Å or more. In its fixed potential we took the bands and their slopes at 216 k-points in r²SCAN. Our own script then continued each level linearly across its cell of that mesh, found the chemical potential at 300 K, and averaged the number of open channels over the electrons' energies. The bulk's values are calculated likewise, along the same direction. The nominal thickness is that of a layer that holds the conductor's atoms at the bulk's mean volume for an atom. The adsorption energy is over the bare film and half of a molecule of H2, at 0 K and with no zero-point energy, so a negative one binds. 1 fΩ m² is 10⁻¹⁵ Ω m², and one quantum is 77.5 µS.", "structure_found_by": "It's a flat cut through the crystal. It keeps r²SCAN's bulk lattice along its plane, in the shortest repeat. PBEsol relaxed all its atoms, both as cut and from a shaken start with no symmetry. The shaken one ended no lower, to within 7 meV, so r²SCAN then relaxed the other. Longer repeats and other packings weren't searched, so it needn't be the lowest form, and a real film might reconstruct or break up. One H atom in each repeat was then set on the upper face at 6 places in turn, and the whole film was shaken and relaxed in PBEsol. Those ended up to 1.07 eV apart, and r²SCAN relaxed the lowest, in any symmetry that it nearly had and that cost it no energy. It did the same for the next that was over 0.02 eV higher, and this is the lower of the two. Other coverages, other orders and starts beneath the face weren't tried. The cover has one atom in each repeat of the bare film, or 5.0 per nm². It's perfectly ordered, so it changes the bands but scatters nothing. Its atoms lie 3.8 Å apart, in rows that are 5.3 Å apart and run at 0° to [1-10] and 90° to [001]. r²SCAN's relaxation has 0.1 eV of smearing, and k-points that span 40 Å or more. With those it also tried a start with parallel moments and one with mixed signs. No moment of 0.1 μB stayed that lowers the cell by 3 meV, so the final runs start with no spin.", "tests": "Our sums gave free electrons' exact conductance within 1% in one, two and three dimensions, but they can miscount at a node or a small gap, usually upwards, unless the mesh there is very fine. Several metals' bulk conductances are within about 1% of those that a second code, our DFT code, gave by another method, and CoSi's and CuAl2's within 3%. A finer mesh moved most tested bulks' by at most about 1%. In seven films, of Cu, Ru, Mo, NiAl, MoP, CoSi and NbAs, a cutoff of 600 eV, 5 Å more vacuum, denser k-points or a finer mesh for the bands moved r²SCAN's conductance by at most 1.1%, its excess energy by 0.4% and its work function by 0.03 eV (0.7%). ", "lab_check": "The conductance hasn't been checked against measurements. The work functions missed our check, on 24 clean faces of ten elements, in films of 1.5 nm or more, against Derry, Kern and Worth's recommended values (as arXiv:1902.07811 quotes them). On average r²SCAN's were 0.28 eV (5.9%) off, PBEsol's 0.20 eV (4.2%) and RPBE's 0.41 eV (8.7%), mostly too low, where our mark was 5%. Their changes between faces were 38 to 43% off, against a mark of 35%, though about 89% had the right sign.", "results": {"r²SCAN": {"ballistic_conductance_along": {"[1-10]": {"in_quanta_of_2e2_over_h_per_nm_of_width": 9.85, "per_area_of_the_cross_section_per_fOhm_m2": 0.677, "the_bulk's_per_fOhm_m2": 0.799, "over_the_bulk's": 0.848, "over_the_bare_film's": 1.04, "quanta_with_the_chemical_potential_shifted_by_eV": {"-0.2": 8.23, "-0.1": 9.15, "+0.1": 9.89, "+0.2": 8.89}, "conductivity_over_the_bulk's_if_all_states_had_one_lifetime": 0.621}, "[001]": {"in_quanta_of_2e2_over_h_per_nm_of_width": 5.48, "per_area_of_the_cross_section_per_fOhm_m2": 0.377, "the_bulk's_per_fOhm_m2": 0.793, "over_the_bulk's": 0.475, "over_the_bare_film's": 1.0, "quanta_with_the_chemical_potential_shifted_by_eV": {"-0.2": 5.04, "-0.1": 5.03, "+0.1": 6.28, "+0.2": 6.3}, "conductivity_over_the_bulk's_if_all_states_had_one_lifetime": 0.195}}, "density_of_states_at_the_chemical_potential_per_eV_and_atom_of_the_conductor": 0.388, "the_bulk's_density_of_states": 0.32, "mean_of_the_two_faces'_work_functions_eV": 4.93, "adsorption_energy_eV_per_atom": -0.32}, "PBEsol": {"lengths_scaled_by": 0.9999, "ballistic_conductance_along": {"[1-10]": {"in_quanta_of_2e2_over_h_per_nm_of_width": 9.86, "per_area_of_the_cross_section_per_fOhm_m2": 0.678, "the_bulk's_per_fOhm_m2": 0.804, "over_the_bulk's": 0.843, "over_the_bare_film's": 1.03, "quanta_with_the_chemical_potential_shifted_by_eV": {"-0.2": 8.35, "-0.1": 9.21, "+0.1": 9.77, "+0.2": 8.64}, "conductivity_over_the_bulk's_if_all_states_had_one_lifetime": 0.618}, "[001]": {"in_quanta_of_2e2_over_h_per_nm_of_width": 5.71, "per_area_of_the_cross_section_per_fOhm_m2": 0.392, "the_bulk's_per_fOhm_m2": 0.806, "over_the_bulk's": 0.487, "over_the_bare_film's": 1.03, "quanta_with_the_chemical_potential_shifted_by_eV": {"-0.2": 5.47, "-0.1": 5.27, "+0.1": 6.4, "+0.2": 6.51}, "conductivity_over_the_bulk's_if_all_states_had_one_lifetime": 0.201}}, "density_of_states_at_the_chemical_potential_per_eV_and_atom_of_the_conductor": 0.421, "the_bulk's_density_of_states": 0.337, "mean_of_the_two_faces'_work_functions_eV": 4.91, "adsorption_energy_eV_per_atom": -0.38}, "RPBE": {"lengths_scaled_by": 1.0134, "ballistic_conductance_along": {"[1-10]": {"in_quanta_of_2e2_over_h_per_nm_of_width": 9.67, "per_area_of_the_cross_section_per_fOhm_m2": 0.656, "the_bulk's_per_fOhm_m2": 0.783, "over_the_bulk's": 0.837, "over_the_bare_film's": 1.03, "quanta_with_the_chemical_potential_shifted_by_eV": {"-0.2": 8.02, "-0.1": 8.96, "+0.1": 9.58, "+0.2": 8.5}, "conductivity_over_the_bulk's_if_all_states_had_one_lifetime": 0.612}, "[001]": {"in_quanta_of_2e2_over_h_per_nm_of_width": 5.52, "per_area_of_the_cross_section_per_fOhm_m2": 0.374, "the_bulk's_per_fOhm_m2": 0.787, "over_the_bulk's": 0.476, "over_the_bare_film's": 1.02, "quanta_with_the_chemical_potential_shifted_by_eV": {"-0.2": 5.19, "-0.1": 5.03, "+0.1": 6.39, "+0.2": 6.47}, "conductivity_over_the_bulk's_if_all_states_had_one_lifetime": 0.197}}, "density_of_states_at_the_chemical_potential_per_eV_and_atom_of_the_conductor": 0.436, "the_bulk's_density_of_states": 0.354, "mean_of_the_two_faces'_work_functions_eV": 4.74, "adsorption_energy_eV_per_atom": -0.11}}, "agreement_on_the_conductance_per_area": {"[1-10]": {"range_across_methods_as_percent_of_their_mean": 3, "it_is": "below the bulk's in every method"}, "[001]": {"range_across_methods_as_percent_of_their_mean": 5, "it_is": "below the bulk's in every method"}}, "inside_the_film": {"about": "In r²SCAN. The shares of the conductance along [1-10] weigh each state by its projections on the atoms' spheres, which favour d orbitals.", "layers": 6, "spacings_of_the_top_layers_in_the_bulk_and_here_A": [[1.878, 1.853], [1.878, 1.888], [1.878, 1.869]], "the_cover": {"atoms_per_nm2": 5.0, "height_over_the_conductor's_highest_atom_A": 0.96, "bonds_within_1.25_times_its_shortest_A": {"Co": [1.63], "Si": [1.66]}, "percent_of_the_conductance": 0.3}, "percent_of_the_conductance_by_layer_from_the_top": [["CoSi2", 20.5], ["CoSi2", 14.8], ["CoSi2", 13.7], ["CoSi2", 14.3], ["CoSi2", 13.6], ["CoSi2", 22.8]]}, "structure_in_r²SCAN": {"repeat_A": [[3.757, 0.0, 0.0], [0.0, 5.3132, 0.0]], "currents'_directions": {"[1-10]": [1.0, 0.0, 0.0], "[001]": [0.0, 1.0, 0.0]}, "atoms_A": [["Si", -0.001, 3.968, 7.572], ["Si", 0.0, 1.314, 7.568], ["Co", 1.878, 2.644, 7.484], ["Si", 1.878, 1.316, 9.354], ["Si", 1.878, 3.953, 9.368], ["Co", 0.0, -0.017, 9.408], ["Si", -0.001, 3.947, 11.269], ["Si", 0.002, 1.301, 11.288], ["Co", 1.879, 2.621, 11.248], ["Si", 1.877, 1.299, 13.135], ["Si", 1.879, 3.951, 13.126], ["Co", 0.0, -0.045, 13.151], ["Si", -0.011, 3.992, 15.072], ["Si", 0.007, 1.303, 14.987], ["Co", 1.865, 2.632, 15.018], ["Si", 1.865, 1.331, 16.849], ["Si", 1.896, 3.997, 16.855], ["Co", -0.032, 0.078, 16.932], ["H", 0.575, 1.241, 17.894]]}, "run_times": ["r²SCAN relaxation of a bulk crystal, in VASP, 2 runs (3 atoms): 20 to 49 s each on 16 vCPUs (AMD EPYC).", "r²SCAN bands of a bulk crystal, in VASP (3 atoms): 301 s on 32 vCPUs (AMD EPYC).", "PBEsol relaxation of a bulk crystal, in VASP, 2 runs (3 atoms): 12 to 26 s each on 16 vCPUs (AMD EPYC).", "PBEsol bands of a bulk crystal, in VASP (3 atoms): 138 s on 32 vCPUs (AMD EPYC).", "RPBE relaxation of a bulk crystal, in VASP, 2 runs (3 atoms): 9 to 20 s each on 16 vCPUs (AMD EPYC).", "RPBE bands of a bulk crystal, in VASP (3 atoms): 169 s on 32 vCPUs (AMD EPYC).", "PBEsol relaxation of a film, in VASP, 10 runs (18 to 19 atoms): 134 to 2,889 s each on 16 vCPUs (AMD EPYC, Intel Xeon).", "r²SCAN relaxation of a film, in VASP, 3 runs (18 to 19 atoms): 855 to 1,554 s each on 16 vCPUs (AMD EPYC).", "r²SCAN single point of a film, in VASP, 7 runs (18 to 19 atoms): 527 to 6,141 s each on 16 vCPUs (AMD EPYC, Intel Xeon).", "r²SCAN bands of a film, in VASP, 2 runs (18 to 19 atoms): 1,748 to 3,583 s each on 16 vCPUs (AMD EPYC, Intel Xeon).", "r²SCAN single point of a bulk crystal, in VASP (3 atoms): 218 s on 16 vCPUs (AMD EPYC).", "PBEsol bands of a film, in VASP, 2 runs (18 to 19 atoms): 574 to 2,112 s each on 16 vCPUs (AMD EPYC, Intel Xeon).", "PBEsol single point of a bulk crystal, in VASP (3 atoms): 67 s on 16 vCPUs (AMD EPYC).", "RPBE bands of a film, in VASP, 2 runs (18 to 19 atoms): 664 to 1,609 s each on 16 vCPUs (Intel Xeon).", "RPBE single point of a bulk crystal, in VASP (3 atoms): 69 s on 16 vCPUs (AMD EPYC).", "r²SCAN relaxation of a molecule, in VASP, 2 runs (2 atoms): 26 to 31 s each on 16 vCPUs (AMD EPYC).", "r²SCAN single point of a molecule, in VASP (2 atoms): 12 s on 16 vCPUs (AMD EPYC).", "PBEsol single point of a film, in VASP (18 atoms): 315 s on 16 vCPUs (AMD EPYC).", "PBEsol relaxation of a molecule, in VASP, 2 runs (2 atoms): 6 to 11 s each on 16 vCPUs (AMD EPYC, Intel Xeon).", "PBEsol single point of a molecule, in VASP (2 atoms): 7 s on 16 vCPUs (AMD EPYC).", "RPBE single point of a film, in VASP (18 atoms): 236 s on 16 vCPUs (Intel Xeon).", "RPBE relaxation of a molecule, in VASP, 2 runs (2 atoms): 6 to 25 s each on 16 vCPUs (AMD EPYC).", "RPBE single point of a molecule, in VASP (2 atoms): 8 s on 16 vCPUs (AMD EPYC)."]}